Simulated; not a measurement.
{"formula": "Rh3Zn2Ga", "space_group": "P4/mmm", "property": "orbital make-up of the electronic states", "method": {"name": "r²SCAN, with Löwdin's projections of the states", "program": "our DFT code", "known_error": "In our tests on 61 crystals, our DFT code and VASP agreed within 0.05 eV on a centre and 1 point on a share nine times in ten, but another choice of orbitals often changes a share by 10 to 60% of itself, and typically moves a centre by 0.1 eV, or by 0.3 for an early metal's d and 0.7 for a metal's p."}, "notes": ["Our DFT code projects the states on free atoms' orbitals, made orthogonal by Löwdin's method, and our own script averages over energy, so counts and shares are approximate.", "A shell's centre is the mean energy of the middle 80% of its filled states, over all its element's atoms, and its marks are the means around their 10% and 90% points. Its count includes its share of the bonds, so a formally empty shell has one too.", "In our tests against measurement (in arXiv:1505.05245 and arXiv:2007.11150), r²SCAN put the d states of Zn and Cd 1.6 to 3.2 eV too high.", "Energies are from the Fermi level, and states are counted down to −12 eV, or −17 for Zn 3d, Ga 4s and Ga 4p. A shell may have gaps between its marks, so its centre is a mean and needn't be a level. Weight in a distant band can pull a mark far out, and the centre too.", "Densities of states are of both spins, and are converged to about 5%, except beside narrow peaks and in dips. Those at the Fermi level are averaged over about 0.1 eV, so beside a steep edge they take in its tail.", "The rest of the states lies in shells that aren't named, such as most elements' outer s, or in no orbital, as between the atoms. Most metals' empty p shells aren't projected on, so their neighbours' counts and shares take in part of that weight."], "structure": {"cell": {"a": 2.988, "c": 8.964}, "sites": [["Rh", "1a", 0, 0, 0], ["Rh", "2g", 0, 0, 0.3369], ["Zn", "2h", 0.5, 0.5, 0.1639], ["Ga", "1d", 0.5, 0.5, 0.5]], "relaxed_in": "r²SCAN", "starting_structure": "a calculated one from the Alexandria database"}, "values": {"filled_shells": {"Rh 4d": {"electrons_per_atom": 8.6, "centre_eV": -2.21, "lower_mark_eV": -4.9, "upper_mark_eV": -0.7}, "Zn 3d": {"electrons_per_atom": 10.0, "centre_eV": -6.82, "lower_mark_eV": -7.2, "upper_mark_eV": -5.9}, "Ga 4s": {"electrons_per_atom": 1.0, "centre_eV": -7.46, "lower_mark_eV": -9.6, "upper_mark_eV": -3.8}, "Ga 4p": {"electrons_per_atom": 2.2, "centre_eV": -4.13, "lower_mark_eV": -7.8, "upper_mark_eV": -1.1}}, "states_at_the_fermi_level_per_eV_per_atom": 0.33, "mean_states_per_eV_per_atom_in_ranges_from_the_fermi_level": {"−1.5 to 0 eV": 1.12, "−0.3 to 0 eV": 0.4, "0 to 0.3 eV": 0.31, "0 to 1.5 eV": 0.23}, "shares_at_the_fermi_level_percent": {"Rh 4d": 75, "Ga 4p": 7, "Zn 3d": 2, "Ga 4s": 1, "the rest": 16}, "states_at_the_fermi_level_per_eV_per_atom_of_its_element": {"Rh 4d": 0.5, "Zn 3d": 0.018, "Ga 4s": 0.017, "Ga 4p": 0.14}}, "ground_state": {"method": "r²SCAN", "program": "our DFT code", "energy_above_hull_meV_per_atom": 12, "magnetic_order": "none"}, "notes_on_the_results": {"notes": ["Within 1.5 eV of the Fermi level the density of states, per eV and atom and averaged over about 0.1 eV, is highest (1.79) at −0.90 eV. Within 1.5 eV of the Fermi level it is lowest (0.14) at +0.70 eV.", "The remaining notes are on the crystal's structure and ground state.", "The crystal lies 12 meV per atom above another structure of this formula, one built by analogy with a form of Sc₂Rh₃Ga, in space group P-3m1."]}, "run_times": {"this_property": ["Our DFT code, r²SCAN single point with density of states (6 atoms, 576 k-points, 3,872-point k-mesh for the density of states): 28 s on 4 vCPUs (AMD EPYC)."]}}